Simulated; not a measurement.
{"formula": "CaPdBN", "space_group": "P4/nmm", "property": "electric field gradients and quadrupole couplings", "method": {"name": "r²SCAN", "program": "dft", "known_error": "In our tests on 74 crystals, 83 quadrupole couplings of various elements lay typically 10% from the measured ones, and within 25% four times in five, though small ones can be far off."}, "notes": ["The gradients are for atoms at rest. Vzz is the tensor's principal value of largest size. A coupling is the size of eQVzz/h, for the isotope's tabulated quadrupole moment Q (Stone, IAEA, INDC(NDS)-0833, 2021)."], "caution": "Some of these results are doubtful; see the notes after them.", "values": {"sites": {"Ca": {"Vzz_1e21_V_per_m2": -1.94, "asymmetry": 0.0, "isotope": "43Ca", "quadrupole_coupling_size_MHz": 1.91, "highest_NQR_line_MHz": 0.409}, "Pd": {"Vzz_1e21_V_per_m2": null}, "B": {"Vzz_1e21_V_per_m2": -2.78, "asymmetry": 0.0, "Vzz_axis": "along c (towards a neighbouring N)", "isotope": "11B", "quadrupole_coupling_size_MHz": 2.73, "highest_NQR_line_MHz": 1.36}, "N": {"Vzz_1e21_V_per_m2": -3.86, "asymmetry": 0.0, "isotope": "14N", "quadrupole_coupling_size_MHz": 1.91, "highest_NQR_line_MHz": 1.43}}}, "structure": {"origin_choice": 2, "cell": {"a": 3.764, "c": 7.604}, "sites": [["Ca", "2c", 0.25, 0.25, 0.3409], ["Pd", "2a", 0.75, 0.25, 0], ["B", "2c", 0.25, 0.25, 0.8326], ["N", "2c", 0.25, 0.25, 0.6538]], "relaxed_in": "r²SCAN", "starting_structure": "a calculated one from the Materials Cloud three-dimensional crystals database, as copied in the data set Massive Atomic Diversity"}, "ground_state": {"method": "r²SCAN", "program": "dft", "energy_above_hull_meV_per_atom": 11, "magnetic_order": "none"}, "notes_on_the_results": {"notes": ["In 10²¹ V/m², Vzz comes out as +16.2 (asymmetry 0.00) at Pd. That isn't given as a value, since it's what is left of large parts that cancel, on which our codes have disagreed.", "By Löwdin's projections, B's p orbital along the axis of Vzz holds 0.91 electrons, and the two across it 0.72 each on average. These counts move charge from anions to cations, so they compare only between sites with like neighbours, and to about 0.03 electron. So small an imbalance says little about the gradient.", "At Ca and N, a coarser mesh of k-points may change the gradient by up to a quarter, or by 0.04 × 10²¹ V/m² where it is small.", "The remaining notes are on the crystal's structure and ground state.", "The ground state's bands, in r²SCAN, touch or overlap only slightly, and that functional can close a real gap."]}, "run_times": {"this_property": ["r²SCAN single point with electric field gradients (8 atoms, 3,584 k-points): 8 s on 16 vCPUs (AMD EPYC).", "r²SCAN single point with electric field gradients (8 atoms, 1,728 k-points): 9 s on 4 vCPUs (AMD EPYC).", "r²SCAN single point (8 atoms, 784 k-points): 7 s on 4 vCPUs (AMD EPYC).", "Together these used 3.2 vCPU-minutes."]}}